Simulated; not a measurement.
{"formula": "NiCo2O6", "space_group": "Cmce", "property": "magnetic ground state among collinear orders", "method": {"name": "r²SCAN+U+rVV10 (U = 2.4 eV on Ni and 2.3 eV on Co)", "program": "dft", "known_error": "On oxides and halides with a U in our tests, it told rightly whether a magnet has a net moment or is an antiferromagnet in 158 of 184, missed measured ordered moments by 0.3 μB on average, and gave an order to 10 of 11 that really have none. Its competing phases and elements may have used any of our builds. Put on one zero, their energies agreed within 0.13 meV per atom in nine of ten, but about one magnetic run in fifty ended in another state."}, "notes": ["The moments are spins alone, and a site's is that within a sphere whose radius is about 0.4 of its atom's shortest bond.", "In our tests on oxides, the gap in r²SCAN with a U missed measured ones by 0.5 eV on average, and was about as often too wide as too narrow."], "caution": "Some of these results are doubtful; see the notes after them.", "structure": {"cell": {"a": 8.4, "b": 4.828, "c": 8.818}, "sites": [["Ni", "4a", 0, 0, 0], ["Co", "8d", 0.3334, 0, 0], ["O", "8f", 0, 0.1674, 0.3944], ["O", "16g", 0.166, 0.1657, 0.1057]], "relaxed_in": "r²SCAN+U+rVV10 (U = 2.4 eV on Ni and 2.3 eV on Co)", "starting_structure": "a calculated one from the Materials Project"}, "values": {"magnetic_order": "antiferromagnetic", "kind_of_order_is_decided_in_this_method": true, "net_moment_μB_per_formula_unit": 0.0, "site_moments_μB": {"Co": [1.01, -1.01]}, "list_of_orders": [{"order": "the ground state's order (spins opposed in all of the Co–Co pairs at 2.79 Å, all at 4.64 Å and none at 4.83 Å)", "energy_meV_per_magnetic_atom": -17.8}, {"order": "spins opposed in all of the Co–Co pairs at 2.79 Å, half at 4.64 Å and none at 4.83 Å", "energy_meV_per_magnetic_atom": -17.7}, {"order": "spins opposed in all of the Co–Co pairs at 2.79 Å, none at 4.64 Å and none at 4.83 Å", "energy_meV_per_magnetic_atom": -17.6}, {"order": "spins opposed in 2/3 of the Co–Co pairs at 2.79 Å, half at 4.64 Å and all at 4.83 Å", "energy_meV_per_magnetic_atom": -14.9}, {"order": "parallel spins", "energy_meV_per_magnetic_atom": 0}]}, "ground_state": {"method": "r²SCAN+U+rVV10", "program": "dft", "energy_above_hull_meV_per_atom": 188}, "notes_on_the_results": {"notes": ["By their coarse meshes of k-points, the list's energies can be several meV off.", "In a separate calculation of its elastic constants at 0 K, a strain lowered the structure's energy, so it came out mechanically unstable. These values are for it undistorted.", "Spins are opposed in all of the Co–Co pairs at 2.79 Å. The spins form alternating (100) layers, 1.4 to 2.8 Å apart.", "This is the lowest state found from 26 collinear starts. The list's distances and energies, per Co, are from rougher runs with fewer k-points, on the structure relaxed from parallel spins. With the two compared states relaxed and with the full k-points, this state lies 18.4 meV per Co below parallel spins. The list leaves out further states, from −13.7 up.", "The electrons with a U may settle in several states, and this is the lowest that a search found in this cell. A run that starts from free atoms' orbitals, with high parallel spins, ends instead in a metal with moments of 2.4 μB. That lies 270 meV per atom above the lowest state that a search of the orbitals finds, with both on a starting guess that a learned potential had relaxed and DFT hadn't."]}}